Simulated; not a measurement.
{"material": "amorphous SiO₂/largely crystalline HfO₂ with an oxide layer of 75% Ta and 25% Pm", "family": "dipole layers between amorphous silica and largely crystalline hafnia", "design": {"dopant": "Pm", "codopant": "Ta", "share": 75}, "added_cations_1e14_per_cm2": {"Pm": 1.81, "Ta": 5.44}, "method": "Learned potentials made this structure. NEP89 quenched the two films, and PET-MAD relaxed them, and then, with every mass set to 25 u, melted the middle of the stack at 5000 K, held it at 3200 K for 4.5 ps, cooled it to 1400 K in 9 ps and then to 100 K, and relaxed it. r²SCAN in our DFT code at 500 eV (PAW, Γ point, dipole correction) then relaxed it for up to 12 steps, towards 0.12 eV/Å. Atoms tagged 0 stayed where the potentials put them, and those tagged 2 moved as one body. The undoped stacks' and crystalline oxides' values were calculated beforehand in our DFT code, with the same PAW files. A threshold shift is the vacuum step of a blank, which is the same stack with a layer of HfO₂, less this stack's. The learned potential is poor for open 4f shells, so it melted La in place of Pm, and only the DFT relaxation tells the two apart. There Pm is trivalent, with its 4f electrons held in the core, so their levels are left out of the gap.", "check_against_measurements": "This method missed its check: for six elements, differences between mean shifts were 0.32 V off, where 0.25 was allowed and predicting no change gives 0.44. That supports a large change's direction, and not its size. The other quantities are unchecked. No measured shift was compared for Pm.", "limits": "There is no silicon channel, gate metal or fixed charge, and the layer was put at the interface by hand. The potentials have no explicit long-range electrostatics. PET-MAD's energies favour large dipoles more than r²SCAN's do, so it probably exaggerates differences between layers. The slab's free faces can set its gap. The melt's height is fixed by an assumed volume for each oxide, which the added thickness mostly repeats.", "note": "This is one small glass. Its step scatters from glass to glass by 0.6 to 1.2 V, depending on the layer, so only the mean of many is a prediction. A state's shares are as our DFT code divides it among the atoms, and another division would give other shares.", "caution": "Some of these results are doubtful; see the notes after them.", "zero_of_the_shifts": "The blank only adds HfO₂ to HfO₂, which should shift nothing, yet its vacuum step lies 0.26 ± 0.05 V from that of the stack with no layer, for an unknown cause. So the zero of these shifts is unsure by about that much, and those from the blank were mostly more negative than the measured ones. This layer's mean shift is negative from the blank and positive from the stack with no layer, so the calculation doesn't show which way it moves a threshold.", "threshold_shift_of_all_cells_V": {"mean": -0.23, "standard_error": 0.068, "cells": 128, "mean_from_the_stack_with_no_layer": 0.035}, "r2SCAN": {"vacuum_step_hafnia_less_silica_eV": -1.491, "slab_gap_eV": 4.123, "highest_filled_state_shares": {"O": 0.96, "Si": 0.0, "Hf": 0.01, "Ta": 0.02, "Pm": 0.01}, "lowest_empty_state_shares": {"O": 0.36, "Si": 0.0, "Hf": 0.18, "Ta": 0.46, "Pm": 0.0}, "threshold_shift_V": 0.607, "largest_force_left_eV_per_angstrom": 1.049, "dopants": {"Pm": {"effective_coordination_number": 4.21, "oxygen_bond_angstrom": 2.302, "share_of_its_oxygens_on_Si": 0.2, "share_of_its_oxygens_on_Hf": 0.1}, "Ta": {"effective_coordination_number": 4.62, "oxygen_bond_angstrom": 1.933, "share_of_its_oxygens_on_Si": 0.04, "share_of_its_oxygens_on_Hf": 0.48}}, "Si_O_Si_bridges": 48, "oxygens_on_one_Si": 1, "O_O_bonds": 0}, "structure_from_the_learned_potentials": {"cell_angstrom": [10.5, 10.5, 30.0], "elements": "O Si O O O O Si O O O Si O O Si O O Si Si Si O O Si O O O Si Si O Si O O O Si O O Si Si O O Si O Si O Si O O O O Si Si O O Si O O Si O O Si O O O O O O O Si O O O Si O O O Hf O O O O O Hf O O Hf O O Hf O O O Hf O O O Hf O O O Hf O Hf O O O O O O O O O O O Hf O O Hf Hf Hf O O Hf O O Hf Hf Hf Hf Hf Hf Hf O O O Hf Hf Hf O O O O O O Hf O O Ta O Ta O O Ta O Ta O O O O O O O O Ta Pm Pm Ta O O O O O", "tags": "01001000101100110111010010110011010010011000100000010010000101110110111111221222111211221221211221211122211212222211212222212122211111112111121211111111111111111111111111", "positions_angstrom": [[7.891, 5.193, 6.522], [9.339, 1.794, 10.598], [6.822, 0.282, 8.252], [1.609, 0.13, 8.203], [1.864, 1.578, 10.491], [0.536, 1.276, 6.081], [8.693, 3.921, 7.186], [8.406, 7.182, 8.224], [3.532, 8.979, 12.219], [0.491, 7.145, 8.116], [8.817, 4.69, 10.295], [7.816, 1.716, 10.071], [2.058, 3.404, 5.572], [9.74, 7.282, 9.162], [9.689, 6.09, 10.307], [7.078, 8.931, 10.121], [4.563, 2.6, 8.461], [2.382, 7.984, 11.608], [3.277, 5.112, 11.683], [7.306, 5.025, 10.796], [5.439, 8.671, 7.955], [9.976, 9.345, 11.389], [3.94, 5.146, 5.434], [1.858, 6.798, 5.843], [3.035, 5.234, 10.07], [4.308, 0.776, 6.132], [6.026, 5.974, 11.143], [0.927, 8.725, 11.878], [6.03, 9.64, 9.106], [7.02, 7.79, 6.049], [4.692, 10.326, 15.414], [3.934, 1.094, 12.094], [7.302, 1.797, 8.518], [9.851, 8.734, 9.881], [4.41, 7.724, 5.688], [0.564, 7.515, 6.52], [7.109, 8.705, 11.733], [9.622, 7.086, 5.892], [4.414, 2.258, 5.383], [3.171, 2.234, 11.216], [9.821, 0.501, 11.497], [1.221, 1.483, 9.005], [6.127, 2.892, 8.559], [3.434, 6.524, 6.17], [4.886, 5.171, 11.972], [3.928, 3.719, 7.506], [5.436, 10.142, 5.775], [4.317, 1.161, 7.724], [8.194, 6.815, 6.643], [3.628, 3.622, 5.917], [8.135, 2.38, 7.234], [2.541, 6.474, 12.28], [0.884, 2.815, 6.501], [3.536, 6.479, 7.779], [10.137, 1.569, 9.22], [1.424, 10.497, 6.581], [8.848, 4.271, 8.747], [2.868, 0.084, 5.844], [5.616, 8.594, 6.339], [9.45, 3.382, 11.145], [0.703, 9.109, 6.262], [6.579, 7.206, 12.054], [2.805, 3.586, 12.07], [4.831, 10.149, 10.1], [10.112, 3.799, 6.413], [4.091, 2.659, 9.978], [3.657, 6.561, 9.362], [1.507, 2.741, 8.018], [5.238, 6.589, 9.84], [6.031, 9.761, 12.393], [4.574, 10.137, 11.72], [2.794, 7.798, 10.027], [8.543, 2.115, 15.617], [4.818, 1.134, 18.842], [10.105, 0.703, 23.087], [8.357, 10.087, 22.8], [6.649, 8.764, 20.66], [6.605, 9.765, 24.612], [8.356, 7.364, 22.608], [8.353, 2.114, 22.601], [9.978, 5.04, 19.136], [3.065, 5.262, 17.199], [8.434, 9.156, 18.811], [4.854, 8.618, 24.189], [10.048, 6.245, 20.88], [8.58, 9.514, 15.936], [1.354, 8.619, 24.193], [1.354, 4.841, 22.803], [6.56, 3.512, 20.676], [4.854, 10.088, 22.798], [8.354, 3.365, 24.187], [6.591, 0.973, 20.843], [8.355, 4.839, 22.801], [3.04, 6.234, 20.972], [8.365, 7.658, 20.466], [3.106, 2.072, 24.556], [3.109, 7.324, 24.565], [10.08, 8.761, 20.76], [6.604, 5.952, 23.092], [3.188, 0.975, 20.943], [10.187, 10.257, 19.319], [10.36, 5.021, 17.22], [4.852, 4.84, 22.801], [6.601, 7.324, 24.56], [6.604, 2.073, 24.554], [4.788, 6.318, 19.099], [2.871, 0.438, 17.275], [4.851, 7.365, 22.605], [1.384, 6.243, 18.971], [4.852, 2.114, 22.601], [10.101, 2.071, 24.56], [1.354, 10.089, 22.8], [3.104, 0.703, 23.086], [1.351, 7.367, 22.61], [1.371, 9.101, 19.04], [8.326, 2.45, 20.442], [8.356, 8.617, 24.191], [3.142, 5.034, 19.267], [3.103, 9.765, 24.613], [1.351, 2.116, 22.603], [4.853, 3.365, 24.186], [10.106, 9.764, 24.616], [10.102, 7.322, 24.569], [1.351, 7.637, 20.506], [10.104, 5.955, 23.094], [1.364, 2.475, 20.584], [1.353, 3.367, 24.189], [6.606, 0.702, 23.085], [3.103, 5.955, 23.093], [6.57, 10.228, 19.193], [10.048, 1.001, 20.947], [3.087, 3.544, 20.745], [8.367, 6.48, 18.748], [6.525, 5.019, 19.155], [4.857, 7.691, 20.513], [4.837, 2.41, 20.46], [6.604, 4.513, 24.614], [6.693, 6.236, 20.889], [1.5, 3.498, 18.675], [10.139, 3.537, 20.591], [10.402, 7.712, 17.134], [10.104, 4.512, 24.617], [3.086, 10.214, 19.293], [3.102, 4.513, 24.616], [4.589, 5.525, 14.945], [1.612, 2.041, 17.284], [3.343, 2.716, 16.711], [1.389, 6.564, 16.708], [4.801, 3.799, 18.888], [10.378, 0.663, 17.329], [4.749, 1.144, 16.646], [6.575, 8.05, 17.109], [8.531, 0.729, 16.733], [8.388, 1.149, 18.865], [5.517, 2.663, 15.792], [3.103, 8.735, 20.783], [6.178, 5.076, 17.131], [8.656, 8.843, 12.221], [4.813, 9.144, 18.967], [6.593, 0.495, 17.204], [0.778, 2.73, 15.845], [8.432, 7.756, 16.846], [9.672, 4.387, 15.258], [4.832, 7.907, 15.682], [4.653, 4.374, 16.327], [0.962, 5.903, 15.067], [8.286, 3.904, 18.933], [8.376, 6.48, 15.573], [2.73, 7.825, 16.418], [1.384, 1.088, 19.179]]}, "structure_after_r2SCAN": {"cell_angstrom": [10.5, 10.5, 30.0], "elements": "O Si O O O O Si O O O Si O O Si O O Si Si Si O O Si O O O Si Si O Si O O O Si O O Si Si O O Si O Si O Si O O O O Si Si O O Si O O Si O O Si O O O O O O O Si O O O Si O O O Hf O O O O O Hf O O Hf O O Hf O O O Hf O O O Hf O O O Hf O Hf O O O O O O O O O O O Hf O O Hf Hf Hf O O Hf O O Hf Hf Hf Hf Hf Hf Hf O O O Hf Hf Hf O O O O O O Hf O O Ta O Ta O O Ta O Ta O O O O O O O O Ta Pm Pm Ta O O O O O", "tags": "01001000101100110111010010110011010010011000100000010010000101110110111111221222111211221221211221211122211212222211212222212122211111112111121211111111111111111111111111", "positions_angstrom": [[7.891, 5.193, 6.522], [9.328, 1.816, 10.59], [6.822, 0.282, 8.252], [1.609, 0.13, 8.203], [1.86, 1.547, 10.48], [0.536, 1.276, 6.081], [8.693, 3.921, 7.186], [8.406, 7.182, 8.224], [3.58, 9.019, 12.106], [0.491, 7.145, 8.116], [8.83, 4.719, 10.286], [7.809, 1.736, 10.069], [2.058, 3.404, 5.572], [9.74, 7.282, 9.162], [9.719, 6.096, 10.299], [7.092, 8.956, 10.113], [4.563, 2.6, 8.461], [2.38, 8.104, 11.448], [3.282, 5.151, 11.99], [7.345, 5.071, 10.846], [5.439, 8.671, 7.955], [9.963, 9.388, 11.347], [3.94, 5.146, 5.434], [1.858, 6.798, 5.843], [3.035, 5.31, 10.291], [4.308, 0.776, 6.132], [6.024, 6.012, 11.122], [0.963, 8.863, 11.777], [6.03, 9.64, 9.106], [7.02, 7.79, 6.049], [3.562, 9.897, 14.514], [3.965, 1.155, 12.045], [7.302, 1.797, 8.518], [9.828, 8.746, 9.855], [4.41, 7.724, 5.688], [0.564, 7.515, 6.52], [7.115, 8.755, 11.73], [9.622, 7.086, 5.892], [4.414, 2.258, 5.383], [3.142, 2.268, 11.187], [9.793, 0.531, 11.484], [1.221, 1.483, 9.005], [6.127, 2.892, 8.559], [3.434, 6.524, 6.17], [4.952, 5.187, 11.98], [3.928, 3.719, 7.506], [5.436, 10.142, 5.775], [4.317, 1.161, 7.724], [8.194, 6.815, 6.643], [3.628, 3.622, 5.917], [8.135, 2.38, 7.234], [2.543, 6.71, 12.278], [0.884, 2.815, 6.501], [3.536, 6.479, 7.779], [10.133, 1.604, 9.216], [1.424, 10.497, 6.581], [8.848, 4.271, 8.747], [2.868, 0.084, 5.844], [5.616, 8.594, 6.339], [9.412, 3.401, 11.162], [0.703, 9.109, 6.262], [6.53, 7.277, 12.014], [2.736, 3.559, 12.047], [4.837, 10.195, 10.064], [10.112, 3.799, 6.413], [4.057, 2.698, 9.951], [3.64, 6.508, 9.389], [1.507, 2.741, 8.018], [5.249, 6.561, 9.792], [6.057, 9.853, 12.351], [4.609, 10.219, 11.682], [2.801, 7.848, 9.905], [7.458, 1.726, 14.59], [3.688, 0.78, 17.829], [8.949, 0.402, 22.053], [7.202, 9.786, 21.766], [5.5, 8.443, 19.66], [5.45, 9.464, 23.578], [7.2, 7.063, 21.574], [7.197, 1.813, 21.567], [8.79, 4.724, 18.078], [1.93, 4.874, 16.15], [7.253, 8.785, 17.763], [3.699, 8.317, 23.155], [8.882, 5.925, 19.836], [7.468, 9.088, 14.9], [0.198, 8.319, 23.159], [0.198, 4.54, 21.769], [5.388, 3.189, 19.644], [3.698, 9.787, 21.764], [7.198, 3.064, 23.153], [5.454, 0.661, 19.824], [7.199, 4.538, 21.767], [1.874, 5.911, 19.938], [7.204, 7.33, 19.435], [1.95, 1.772, 23.522], [1.953, 7.023, 23.531], [8.914, 8.436, 19.731], [5.449, 5.652, 22.058], [2.029, 0.654, 19.904], [9.024, 9.906, 18.296], [9.28, 4.574, 16.206], [3.696, 4.539, 21.768], [5.446, 7.024, 23.526], [5.448, 1.772, 23.521], [3.63, 5.955, 18.093], [1.742, 0.053, 16.28], [3.695, 7.064, 21.571], [0.231, 5.864, 17.945], [3.696, 1.813, 21.567], [8.945, 1.77, 23.526], [0.198, 9.788, 21.766], [1.948, 0.402, 22.052], [0.195, 7.066, 21.576], [0.216, 8.731, 18.014], [7.186, 2.119, 19.402], [7.2, 8.316, 23.157], [1.981, 4.687, 18.239], [1.947, 9.465, 23.579], [0.195, 1.815, 21.569], [3.697, 3.064, 23.153], [8.95, 9.463, 23.582], [8.946, 7.021, 23.535], [0.19, 7.286, 19.469], [8.948, 5.654, 22.061], [0.233, 2.123, 19.538], [0.197, 3.066, 23.155], [5.45, 0.401, 22.051], [1.947, 5.654, 22.06], [5.437, 9.896, 18.2], [8.894, 0.684, 19.916], [1.948, 3.23, 19.74], [7.188, 6.14, 17.684], [5.356, 4.675, 18.129], [3.705, 7.355, 19.484], [3.68, 2.087, 19.434], [5.448, 4.212, 23.58], [5.55, 5.912, 19.85], [0.473, 3.074, 17.62], [9.02, 3.208, 19.489], [9.251, 7.286, 16.091], [8.948, 4.211, 23.583], [1.927, 9.844, 18.288], [1.947, 4.212, 23.582], [3.426, 4.964, 13.821], [0.472, 1.639, 16.254], [2.213, 2.296, 15.62], [0.23, 6.164, 15.649], [3.632, 3.433, 17.803], [9.236, 0.274, 16.299], [3.625, 0.752, 15.698], [5.4, 7.585, 15.887], [7.4, 0.313, 15.678], [7.262, 0.794, 17.839], [4.437, 2.267, 14.866], [1.949, 8.399, 19.764], [4.998, 4.734, 16.098], [8.67, 8.858, 12.199], [3.683, 8.794, 17.948], [5.478, 0.101, 16.202], [-0.36, 2.342, 14.822], [7.256, 7.309, 15.782], [8.605, 3.979, 14.211], [3.602, 7.596, 14.568], [3.519, 3.926, 15.358], [-0.162, 5.486, 14.003], [7.11, 3.566, 17.908], [7.338, 5.957, 14.586], [1.583, 7.42, 15.4], [0.218, 0.703, 18.158]]}, "notes_on_the_results": {"known_limit": "Where our DFT code holds a lanthanide's 4f shell in the core, it uses pslibrary's PAW files with an added f projector. That projector was set by agreement with VASP, so a repeat in VASP isn't wholly independent. "}, "run_times": ["melt and quench of 2 cells with the learned potential PET-MAD, 64 runs (170 atoms): 2,063 to 6,745 s each on 4 vCPUs (AMD EPYC, Intel Xeon).", "r²SCAN relaxation in our DFT code, 128 runs (170 atoms): 132 to 729 s each on 16 vCPUs (AMD EPYC, Intel Xeon).", "HSE06 single point in our DFT code, 4 runs (170 atoms): 686 to 1,830 s each on 16 vCPUs (AMD EPYC, Intel Xeon)."]}